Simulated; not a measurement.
{"formula": "Li2ScAsSe4", "space_group": "P2/m", "property": "Bader charges", "method": {"name": "r²SCAN, with Bader's analysis of the density", "program": "our DFT code", "known_error": "In our tests on over 100 crystals, our DFT code's and VASP's mean charges of an element differed by 0.01 e in the median, and by about 0.3 e at most, in perchlorates, where our DFT code's match a calculation with all the electrons."}, "notes": ["Sites are numbered by element in the order of the structure's list, and are given only where an element's atoms differ by 0.05 e or more.", "A Bader charge is not an oxidation state: in a salt it's usually smaller, and in an alloy it also counts how the atoms share the space.", "Our own script averages the atoms' charges, and gives any maximum of the density on a bond between two like atoms of a non-metal or metalloid to those atoms.", "The remaining notes are on the crystal's structure and ground state.", "The gap in r²SCAN is typically 20 to 30% too narrow, by our tests."], "structure": {"cell": {"a": 6.713, "b": 3.853, "c": 6.766, "beta": 109.2}, "sites": [["Li", "1a", 0, 0, 0], ["Li", "1e", 0.5, 0.5, 0], ["Sc", "1f", 0, 0.5, 0.5], ["As", "1g", 0.5, 0, 0.5], ["Se", "2m", 0.2489, 0, 0.7392], ["Se", "2n", 0.2539, 0.5, 0.2601]], "relaxed_in": "r²SCAN", "starting_structure": "a calculated one from the Alexandria database"}, "values": {"mean_charges_e": {"Li": 0.9, "Sc": 1.8, "As": 0.73, "Se": -1.08}, "charges_of_unlike_sites_e": {"Se1": -1.18, "Se2": -0.99}, "mean_basin_volumes_Å3": {"Li": 3.9, "Sc": 10.7, "As": 16.8, "Se": 32.5}}, "ground_state": {"method": "r²SCAN", "program": "our DFT code", "energy_above_hull_meV_per_atom": 40, "magnetic_order": "none"}, "run_times": {"this_property": ["Our DFT code, r²SCAN single point with Bader charges (8 atoms, 240 k-points): 16 s on 4 vCPUs (Intel Xeon)."]}}